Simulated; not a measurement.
{"material": "amorphous SiO₂/largely crystalline HfO₂ with an oxide layer of 50% Cs and 50% Nb", "family": "dipole layers between amorphous silica and largely crystalline hafnia", "design": {"dopant": "Cs", "codopant": "Nb", "share": 50}, "added_cations_1e14_per_cm2": {"Cs": 3.63, "Nb": 3.63}, "method": "Learned potentials made this structure. NEP89 quenched the two films, and PET-MAD relaxed them, and then, with every mass set to 25 u, melted the middle of the stack at 5000 K, held it at 3200 K for 4.5 ps, cooled it to 1400 K in 9 ps and then to 100 K, and relaxed it. r²SCAN at 500 eV (PAW, Γ point, dipole correction) then relaxed it for up to 12 steps, towards 0.12 eV/Å. Atoms tagged 0 stayed where the potentials put them, and those tagged 2 moved as one body. The undoped stacks' and crystalline oxides' values were calculated beforehand in the DFT code, with the same PAW files. A threshold shift is the vacuum step of a blank, which is the same stack with a layer of HfO₂, less this stack's.", "check_against_measurements": "This method missed its check: for six elements, differences between mean shifts were 0.32 V off, where 0.25 was allowed and predicting no change gives 0.44. That supports a large change's direction, and not its size. The other quantities are unchecked. No measured shift was compared for Cs. No measured shift was compared for Nb.", "limits": "There is no silicon channel, gate metal or fixed charge, and the layer was put at the interface by hand. The potentials have no explicit long-range electrostatics. PET-MAD's energies favour large dipoles more than r²SCAN's do, so it probably exaggerates differences between layers. The slab's free faces can set its gap. The melt's height is fixed by an assumed volume for each oxide, which the added thickness mostly repeats.", "note": "This is one small glass. Its step scatters from glass to glass by 0.6 to 1.2 V, depending on the layer, so only the mean of many is a prediction. A state's shares are as the DFT code divides it among the atoms, and another division would give other shares.", "zero_of_the_shifts": "The blank only adds HfO₂ to HfO₂, which should shift nothing, yet its vacuum step lies 0.26 ± 0.05 V from that of the stack with no layer, for an unknown cause. So the zero of these shifts is unsure by about that much, and those from the blank were mostly more negative than the measured ones.", "threshold_shift_of_all_cells_V": {"mean": -1.12, "standard_error": 0.103, "cells": 126, "mean_from_the_stack_with_no_layer": -0.86}, "r2SCAN": {"vacuum_step_hafnia_less_silica_eV": -1.045, "slab_gap_eV": 3.816, "highest_filled_state_shares": {"O": 0.95, "Si": 0.0, "Hf": 0.04, "Nb": 0.0, "Cs": 0.0}, "lowest_empty_state_shares": {"O": 0.35, "Si": 0.03, "Hf": 0.0, "Nb": 0.61, "Cs": 0.0}, "threshold_shift_V": -0.65, "largest_force_left_eV_per_angstrom": 0.069, "dopants": {"Cs": {"effective_coordination_number": 7.51, "oxygen_bond_angstrom": 3.182, "share_of_its_oxygens_on_Si": 0.57, "share_of_its_oxygens_on_Hf": 0.32}, "Nb": {"effective_coordination_number": 3.94, "oxygen_bond_angstrom": 1.863, "share_of_its_oxygens_on_Si": 0.31, "share_of_its_oxygens_on_Hf": 0.38}}, "Si_O_Si_bridges": 45, "oxygens_on_one_Si": 7, "O_O_bonds": 0}, "structure_from_the_learned_potentials": {"cell_angstrom": [10.5, 10.5, 30.0], "elements": "O O O O O Si Si O O O O O O O Si O O Si O O O Si Si Si Si O O Si O O O Si O Si O O O O O O O Si O O O Si O Si O O Si Si O O Si O Si O O Si Si O O O Si O Si O O Si O Si O O O O Hf Hf O Hf Hf O O O O O O O O Hf O O Hf Hf O Hf O Hf Hf O O O Hf O Hf Hf O Hf O Hf O O O O Hf O Hf Hf O Hf O Hf O Hf O O O O O O O O O O O O O O O Hf Hf Hf O O O Nb O Cs O Cs Nb O O Nb Cs O O Nb Cs O O O O O", "tags": "00010000110000011110000101110100111110010010011010111110110100111001111021121221221111122221212221111121122211212212122211121112221211222121211211111111111111111111", "positions_angstrom": [[8.595, 2.858, 5.217], [7.49, 2.323, 7.527], [4.572, 2.184, 7.812], [3.278, 6.752, 12.32], [8.938, 7.068, 8.468], [7.246, 3.088, 6.118], [4.482, 1.883, 6.222], [7.182, 4.684, 6.401], [7.603, 2.582, 11.85], [5.427, 8.861, 9.475], [0.291, 10.341, 7.882], [3.583, 8.041, 5.765], [9.866, 8.601, 6.175], [5.073, 6.066, 6.329], [10.054, 2.414, 5.819], [9.188, 6.027, 10.746], [0.669, 7.479, 11.629], [4.658, 2.038, 9.406], [3.592, 2.649, 10.494], [5.875, 2.416, 5.538], [7.478, 7.368, 6.367], [3.532, 6.531, 6.369], [8.811, 2.454, 8.449], [3.588, 8.34, 12.031], [6.568, 6.095, 6.904], [8.571, 3.604, 9.542], [4.289, 0.502, 9.688], [3.808, 2.536, 12.097], [2.935, 6.519, 7.89], [3.259, 5.187, 10.138], [10.207, 0.818, 5.481], [3.209, 9.513, 6.353], [3.528, 4.088, 12.587], [0.89, 0.664, 16.414], [2.968, 9.339, 13.201], [2.721, 1.588, 12.838], [9.023, 1.147, 9.366], [2.65, 5.409, 5.556], [6.499, 6.269, 8.525], [6.061, 2.688, 9.854], [4.184, 0.282, 5.977], [2.167, 3.931, 6.096], [0.908, 5.845, 9.355], [8.343, 9.506, 7.994], [10.048, 2.59, 7.429], [7.796, 6.455, 9.701], [5.218, 1.864, 12.518], [9.527, 10.202, 8.891], [6.964, 5.14, 10.704], [0.786, 3.398, 5.393], [2.833, 5.287, 11.71], [2.134, 0.242, 13.521], [9.854, 9.456, 10.254], [3.043, 8.844, 10.576], [0.27, 6.095, 10.812], [2.064, 4.099, 7.731], [3.936, 9.479, 9.346], [8.648, 5.325, 16.308], [1.741, 9.798, 5.757], [7.262, 3.571, 10.531], [8.673, 8.107, 7.199], [3.147, 9.31, 7.955], [1.22, 9.86, 17.276], [5.207, 8.504, 12.06], [6.278, 8.949, 10.868], [3.262, 2.797, 5.692], [2.335, 5.307, 8.802], [7.391, 7.812, 10.64], [1.024, 2.134, 17.091], [6.746, 1.268, 12.415], [6.785, 10.444, 11.397], [0.245, 10.005, 6.291], [3.933, 2.701, 24.716], [2.352, 2.722, 20.862], [4.898, 4.547, 19.269], [1.491, 2.7, 24.777], [9.032, 0.76, 20.645], [2.64, 4.449, 24.351], [9.141, 7.949, 22.762], [1.167, 9.649, 19.318], [0.052, 6.199, 23.252], [9.181, 9.704, 24.713], [5.07, 6.3, 21.101], [2.549, 6.212, 20.822], [7.092, 10.444, 17.188], [10.356, 6.19, 21.038], [2.213, 0.951, 19.172], [9.181, 2.704, 24.715], [6.739, 2.701, 24.77], [2.64, 0.949, 24.35], [6.42, 0.952, 22.952], [7.758, 6.23, 20.956], [7.886, 4.451, 24.344], [3.506, 4.433, 20.672], [1.491, 9.698, 24.775], [0.054, 2.701, 23.246], [9.143, 0.958, 22.759], [0.996, 2.641, 19.196], [3.569, 0.955, 20.666], [7.84, 9.478, 20.362], [2.24, 4.381, 18.948], [10.218, 0.852, 19.112], [2.64, 7.948, 24.352], [2.43, 7.93, 19.02], [1.173, 6.154, 19.256], [5.302, 6.202, 23.242], [6.416, 4.452, 22.953], [7.887, 7.95, 24.344], [5.355, 8.071, 19.119], [5.976, 2.761, 19.254], [3.893, 0.952, 22.765], [9.077, 8.155, 16.026], [6.74, 6.202, 24.768], [3.933, 9.704, 24.722], [8.983, 7.823, 20.561], [3.892, 7.955, 22.765], [3.78, 7.964, 20.595], [7.89, 0.952, 24.342], [1.168, 0.95, 22.961], [0.056, 9.699, 23.246], [10.348, 7.942, 19.055], [9.02, 4.566, 20.637], [2.566, 9.647, 20.88], [5.302, 2.701, 23.243], [7.448, 4.191, 19.435], [10.263, 4.484, 19.102], [9.987, 2.678, 21.003], [1.166, 4.452, 22.965], [1.493, 6.199, 24.783], [3.936, 6.202, 24.719], [10.313, 9.616, 21.093], [6.741, 9.702, 24.77], [8.055, 7.124, 18.674], [5.106, 9.788, 21.053], [9.138, 4.457, 22.76], [3.889, 4.455, 22.762], [9.181, 6.2, 24.724], [4.959, 2.676, 21.098], [1.168, 7.946, 22.964], [6.238, 9.961, 19.24], [5.302, 9.702, 23.247], [6.315, 6.12, 19.397], [7.34, 1.354, 19.786], [6.418, 7.952, 22.953], [8.098, 2.492, 16.106], [9.371, 6.887, 17.186], [1.95, 0.554, 15.09], [7.158, 6.68, 13.566], [1.193, 5.078, 11.792], [10.012, 3.453, 13.965], [8.006, 0.748, 15.78], [0.715, 6.371, 17.229], [0.685, 0.025, 12.84], [6.906, 4.348, 16.447], [3.326, 3.709, 16.106], [8.855, 8.839, 12.984], [4.87, 0.941, 19.046], [10.257, 9.08, 12.021], [3.323, 7.978, 16.3], [7.275, 0.836, 13.913], [9.877, 0.5, 15.721], [6.172, 4.386, 14.849], [6.094, 5.779, 17.328], [5.878, 2.955, 17.298]]}, "structure_after_r2SCAN": {"cell_angstrom": [10.5, 10.5, 30.0], "elements": "O O O O O Si Si O O O O O O O Si O O Si O O O Si Si Si Si O O Si O O O Si O Si O O O O O O O Si O O O Si O Si O O Si Si O O Si O Si O O Si Si O O O Si O Si O O Si O Si O O O O Hf Hf O Hf Hf O O O O O O O O Hf O O Hf Hf O Hf O Hf Hf O O O Hf O Hf Hf O Hf O Hf O O O O Hf O Hf Hf O Hf O Hf O Hf O O O O O O O O O O O O O O O Hf Hf Hf O O O Nb O Cs O Cs Nb O O Nb Cs O O Nb Cs O O O O O", "tags": "00010000110000011110000101110100111110010010011010111110110100111001111021121221221111122221212221111121122211212212122211121112221211222121211211111111111111111111", "positions_angstrom": [[8.595, 2.858, 5.217], [7.49, 2.323, 7.527], [4.572, 2.184, 7.812], [3.29, 6.643, 12.285], [8.938, 7.068, 8.468], [7.246, 3.088, 6.118], [4.482, 1.883, 6.222], [7.182, 4.684, 6.401], [7.581, 2.508, 11.77], [5.47, 8.801, 9.387], [0.291, 10.341, 7.882], [3.583, 8.041, 5.765], [9.866, 8.601, 6.175], [5.073, 6.066, 6.329], [10.054, 2.414, 5.819], [9.181, 5.933, 10.693], [0.555, 7.358, 11.749], [4.64, 1.992, 9.388], [3.508, 2.592, 10.402], [5.875, 2.416, 5.538], [7.478, 7.368, 6.367], [3.532, 6.531, 6.369], [8.811, 2.454, 8.449], [3.637, 8.204, 11.921], [6.568, 6.095, 6.904], [8.547, 3.604, 9.525], [4.324, 0.443, 9.692], [3.758, 2.435, 11.995], [2.935, 6.519, 7.89], [3.28, 5.13, 10.107], [10.207, 0.818, 5.481], [3.209, 9.513, 6.353], [3.514, 3.976, 12.538], [0.82, 0.175, 16.065], [3.016, 9.22, 13.042], [2.659, 1.472, 12.686], [9.031, 1.147, 9.367], [2.65, 5.409, 5.556], [6.499, 6.269, 8.525], [6.015, 2.693, 9.835], [4.184, 0.282, 5.977], [2.167, 3.931, 6.096], [0.933, 5.883, 9.372], [8.343, 9.506, 7.994], [10.048, 2.59, 7.429], [7.807, 6.414, 9.68], [5.159, 1.733, 12.36], [9.527, 10.202, 8.891], [6.936, 5.117, 10.679], [0.786, 3.398, 5.393], [2.833, 5.185, 11.67], [2.134, 0.074, 13.306], [9.866, 9.395, 10.213], [3.087, 8.692, 10.476], [0.255, 6.022, 10.828], [2.064, 4.099, 7.731], [3.981, 9.424, 9.312], [8.605, 4.756, 15.847], [1.741, 9.798, 5.757], [7.23, 3.55, 10.508], [8.673, 8.107, 7.199], [3.147, 9.31, 7.955], [1.162, 9.297, 16.801], [5.25, 8.389, 11.964], [6.309, 8.886, 10.787], [3.262, 2.797, 5.692], [2.335, 5.307, 8.802], [7.447, 7.774, 10.606], [0.878, 1.643, 16.739], [6.701, 1.198, 12.277], [6.78, 10.398, 11.245], [0.245, 10.005, 6.291], [3.836, 2.049, 24.161], [2.279, 2.095, 20.387], [4.793, 3.894, 18.67], [1.395, 2.049, 24.222], [8.909, 0.102, 20.102], [2.544, 3.798, 23.796], [9.044, 7.298, 22.207], [1.073, 9.022, 18.826], [-0.044, 5.547, 22.697], [9.085, 9.053, 24.158], [4.976, 5.628, 20.529], [2.468, 5.584, 20.311], [7.043, 9.826, 16.747], [10.247, 5.558, 20.501], [2.085, 0.337, 18.704], [9.084, 2.052, 24.16], [6.643, 2.05, 24.215], [2.543, 0.298, 23.795], [6.324, 0.3, 22.396], [7.645, 5.584, 20.39], [7.79, 3.8, 23.789], [3.448, 3.799, 20.135], [1.395, 9.046, 24.22], [-0.042, 2.05, 22.691], [9.047, 0.306, 22.204], [0.874, 2.038, 18.779], [3.489, 0.325, 20.128], [7.741, 8.835, 19.838], [2.133, 3.747, 18.487], [10.093, 0.183, 18.583], [2.544, 7.297, 23.797], [2.341, 7.296, 18.498], [1.102, 5.522, 18.77], [5.206, 5.55, 22.687], [6.32, 3.8, 22.398], [7.791, 7.299, 23.789], [5.255, 7.43, 18.567], [5.874, 2.112, 18.66], [3.796, 0.3, 22.21], [9.194, 7.521, 15.488], [6.644, 5.551, 24.213], [3.837, 9.052, 24.167], [8.876, 7.176, 20.01], [3.795, 7.304, 22.21], [3.696, 7.326, 20.052], [7.793, 0.3, 23.787], [1.072, 0.299, 22.406], [-0.041, 9.048, 22.691], [10.263, 7.291, 18.506], [8.892, 3.933, 20.081], [2.484, 9.006, 20.352], [5.206, 2.05, 22.688], [7.347, 3.549, 18.831], [10.151, 3.892, 18.578], [9.881, 2.038, 20.447], [1.07, 3.801, 22.41], [1.397, 5.548, 24.228], [3.84, 5.55, 24.164], [10.212, 8.959, 20.544], [6.645, 9.051, 24.215], [7.963, 6.517, 18.121], [5.016, 9.144, 20.507], [9.041, 3.806, 22.205], [3.793, 3.804, 22.207], [9.085, 5.549, 24.169], [4.883, 2.044, 20.528], [1.072, 7.294, 22.408], [6.147, 9.322, 18.71], [5.206, 9.051, 22.692], [6.218, 5.484, 18.813], [7.223, 0.717, 19.261], [6.322, 7.301, 22.398], [8.223, 1.99, 16.021], [9.392, 6.288, 16.701], [1.982, 0.285, 14.875], [7.131, 6.44, 13.496], [1.199, 4.971, 11.744], [10.124, 3.102, 13.842], [7.999, 0.307, 15.482], [0.723, 5.712, 16.716], [0.668, -0.127, 12.659], [6.897, 3.717, 15.948], [3.222, 3.328, 15.804], [8.655, 8.874, 12.946], [4.765, 0.291, 18.482], [10.097, 8.962, 12.001], [3.252, 7.477, 15.811], [7.202, 0.69, 13.738], [9.851, -0.023, 15.312], [6.343, 3.75, 14.289], [5.996, 5.157, 16.745], [5.782, 2.299, 16.693]]}, "run_times": ["melt and quench of 2 cells with the learned potential PET-MAD, 64 runs (164 atoms): 2,175 to 7,073 s each on 4 vCPUs (AMD EPYC, Intel Xeon).", "r²SCAN relaxation, 127 runs (164 atoms): 113 to 1,420 s each on 16 vCPUs (AMD EPYC, Intel Xeon).", "HSE06 single point, 4 runs (164 atoms): 481 to 994 s each on 16 vCPUs (AMD EPYC, Intel Xeon)."]}